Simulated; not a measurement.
{"formula": "BaPd(SeO3)2", "space_group": "C2/c", "property": "effective masses", "method": {"name": "r²SCAN without spin–orbit coupling or phonons, as the bare bands' conductivity masses, averaged over each edge's carriers at 300 K", "program": "The DFT code and BoltzTraP2 26.3.1"}, "notes": ["A carrier's mass is the harmonic mean over directions.", "The distance to the next band is the least at one k-point, among the states within 0.1 eV of the edge.", "Values are capped at 50 mₑ. A heavier mass is only rough, and the interpolation's noise can make it far too light.", "Coordinates of k are in the reciprocal axes of the conventional cell.", "The remaining notes are on the crystal's structure and ground state.", "In our tests on compounds of Rh, Ir, Pd, Pt or Au with oxygen or a halogen, the gap in r²SCAN was typically 30 to 50% narrower than HSE06's, which may itself be too wide."], "caution": "Some of these results are doubtful; see the notes after them.", "structure": {"cell": {"a": 8.336, "b": 5.212, "c": 15.931, "beta": 91.34}, "sites": [["Ba", "4e", 0, 0.0342, 0.25], ["Pd", "4a", 0, 0, 0], ["Se", "8f", 0.1372, 0.4904, 0.0913], ["O", "8f", 0.0426, 0.2169, 0.6023], ["O", "8f", 0.0319, 0.2949, 0.4191], ["O", "8f", 0.1876, 0.441, 0.1924]], "relaxed_in": "r²SCAN", "starting_structure": "a calculated one from the Materials Project"}, "values": {"electron_mass_mₑ": 3.5, "electron_masses_by_direction_mₑ": {"along b": 1.2, "at 3° from the normal to the bc plane": "over 50", "at 3° from c": "over 50"}, "electron_density_of_states_mass_mₑ": 9.7, "effective_density_of_conduction_states_at_300_K_per_cm3": 7.6e+20, "conduction_bottom_at": "zone-boundary point k = (0.5, 0.5, 0)", "distance_to_the_next_conduction_band_eV": 0.0, "hole_mass_mₑ": 2.2, "hole_masses_by_direction_mₑ": {"at 28° from a": 1.5, "along b": 2.7, "at 28° from the normal to the ab plane": 3.3}, "hole_density_of_states_mass_mₑ": 2.2, "effective_density_of_valence_states_at_300_K_per_cm3": 8e+19, "valence_top_at": "Γ", "distance_to_the_next_valence_band_eV": 0.0}, "ground_state": {"method": "r²SCAN", "program": "dft", "energy_above_hull_meV_per_atom": 0, "magnetic_order": "none"}, "notes_on_the_results": {"notes": ["Electrons, whose edge lies at the zone-boundary point k = (0.5, 0.5, 0): 1.21 mₑ along b, 52 at 3° from the normal to the bc plane and 300 at 3° from c, with a harmonic mean of 3.53. Their density-of-states mass, with all bands and valleys, is 9.69 mₑ. At the edge's own wavevector, the next band lies 0.05 eV higher. Among the states within 0.1 eV of the edge, that vertical distance falls to zero.", "The gap of these bands, 1.94 eV, is well under HSE06's with spin–orbit coupling, 3.40, so their edges may be other states than the real ones, or have other shapes."], "on_the_method": {"known_error": "We have no test on bands as narrow as its electrons', whose masses depend strongly on the functional, and whose real carriers often hop as small polarons."}}, "run_times": {"this_property": ["r²SCAN single point with band energies, 5 runs (20 atoms, 24 k-points): from 7 s (bands at 46 k-points) to 52 s (bands at 320 k-points) on 16 vCPUs, summing to 2.5 min.", "r²SCAN single point with band energies (20 atoms, 24 k-points, bands at 13 k-points): 14 s on 4 vCPUs (AMD EPYC).", "BoltzTraP2, band interpolation and Boltzmann transport (20 atoms, 6 bands, 518 irreducible k-points): 14 s on 4 vCPUs (AMD EPYC).", "Together these used 42 vCPU-minutes."]}}